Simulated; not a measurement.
{"formula": "Ba6GaGe2", "space_group": "Immm", "property": "Bader charges", "method": {"name": "r²SCAN, with Bader's analysis of the density", "program": "our DFT code", "known_error": "In our tests on over 100 crystals, our DFT code's and VASP's mean charges of an element differed by 0.01 e in the median, and by about 0.3 e at most, in perchlorates, where our DFT code's match a calculation with all the electrons."}, "notes": ["Sites are numbered by element in the order of the structure's list, and are given only where an element's atoms differ by 0.05 e or more.", "A Bader charge is not an oxidation state: in a salt it's usually smaller, and in an alloy it also counts how the atoms share the space.", "Our own script averages the atoms' charges, and gives any maximum of the density on a bond between two like atoms of a non-metal or metalloid to those atoms.", "Electrons between the atoms, as in an electride, count as an atom's unless the density has a maximum there."], "caution": "The crystal's structure or ground state is in some doubt; see the notes after the results.", "structure": {"cell": {"a": 11.036, "b": 11.705, "c": 11.73}, "sites": [["Ba", "8l", 0, 0.1841, 0.246], ["Ba", "8m", 0.3254, 0, 0.34], ["Ba", "8n", 0.2743, 0.1689, 0], ["Ga", "2a", 0, 0, 0], ["Ga", "2c", 0.5, 0.5, 0], ["Ge", "4g", 0, 0.3189, 0], ["Ge", "4j", 0.5, 0, 0.1095]], "relaxed_in": "r²SCAN", "starting_structure": "a calculated one from the Alexandria database"}, "values": {"mean_charges_e": {"Ba": 0.95, "Ga": -1.83, "Ge": -1.76}, "charges_of_unlike_sites_e": {"Ba1": 0.86, "Ba2": 0.97, "Ba3": 1.01, "Ga1": -1.69, "Ga2": -1.97, "Ge1": -1.89, "Ge2": -1.62}, "mean_basin_volumes_Å3": {"Ba": 37.5, "Ga": 59.5, "Ge": 42.8}, "electrons_outside_the_atoms_per_formula_unit": 0.34}, "ground_state": {"method": "r²SCAN", "program": "our DFT code", "energy_above_hull_meV_per_atom": 86, "magnetic_order": "ferromagnetic"}, "notes_on_the_results": {"notes": ["The density has maxima away from the nuclei, whose 0.34 electrons per formula unit belong to no atom.", "The basins leave out 2% of the cell, where the density is under 0.001 electrons per bohr³ or belongs to no atom.", "The remaining notes are on the crystal's structure and ground state.", "DFT often gives a metal weak moments that the real one lacks, so this one's may not be real."]}, "run_times": {"this_property": ["Our DFT code, r²SCAN single point with Bader charges (18 atoms, 108 k-points, spin-polarised): 2.6 min on 16 vCPUs (Intel Xeon)."]}}